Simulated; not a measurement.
{"formula": "ThH2Se", "space_group": "Pmmn", "property": "electric field gradients and quadrupole couplings", "method": {"name": "r²SCAN", "program": "dft", "known_error": "In our tests on 74 crystals, 83 quadrupole couplings of various elements lay typically 10% from the measured ones, and within 25% four times in five, though small ones can be far off."}, "notes": ["The gradients are for atoms at rest. Vzz is the tensor's principal value of largest size. A coupling is the size of eQVzz/h, for the isotope's tabulated quadrupole moment Q (Stone, IAEA, INDC(NDS)-0833, 2021).", "Spin–orbit coupling is left out, which can move the gradients at and beside Th. In our tests it moved some heavy elements' by next to nothing, and Bi's in Bi₂Se₃ by over half.", "We haven't compared a gradient at Th with measurement, so the known error doesn't cover it.", "Our tests had no ²H.", "The remaining notes are on the crystal's structure and ground state.", "The gap in r²SCAN is typically 20 to 30% too narrow, by our tests."], "values": {"sites": {"Th": {"Vzz_1e21_V_per_m2": 22.9, "asymmetry": 0.56, "isotope": "229Th", "quadrupole_coupling_size_MHz": 1723, "highest_NQR_line_MHz": 490}, "H": {"Vzz_1e21_V_per_m2": -0.52, "asymmetry": 0.06, "Vzz_axis": "at 82° to its shortest bond (to Th)", "isotope": "2H", "quadrupole_coupling_size_MHz": 0.036, "highest_NQR_line_MHz": 0.028}, "Se": {"Vzz_1e21_V_per_m2": 4.01, "asymmetry": 0.04}}}, "structure": {"origin_choice": 2, "cell": {"a": 3.927, "b": 5.888, "c": 5.15}, "sites": [["Th", "2a", 0.25, 0.25, 0.1698], ["H", "4e", 0.25, 0.5529, 0.892], ["Se", "2b", 0.25, 0.75, 0.3793]], "relaxed_in": "r²SCAN", "starting_structure": "a calculated one from the Alexandria database"}, "ground_state": {"method": "r²SCAN", "program": "dft", "energy_above_hull_meV_per_atom": 0, "magnetic_order": "none"}, "notes_on_the_results": {"notes": ["Among the atoms of H, Vzz lies along 2 different directions."]}, "run_times": {"this_property": ["r²SCAN single point with electric field gradients (8 atoms, 336 k-points): 8 s on 4 vCPUs (Intel Xeon)."]}}